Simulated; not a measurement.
{"formula": "LaFeAsO", "space_group": "P4/nmm", "property": "a calculation that gave no result", "of": {"calculation": "the electrons' response", "settings": {"functional": "hse06"}}, "method": {"name": "the electrons' response in HSE06, for the crystal as relaxed in r²SCAN", "program": "dft"}, "notes": ["The remaining notes are on the crystal's structure and ground state.", "In square sheets of Fe in tetrahedra, r²SCAN gives moments that are too large, and often a gap. Real crystals with such sheets are mostly metals, with smaller moments or, as in FeSe and LiFeAs, no magnetic order.", "r²SCAN can choose the wrong magnetic order, or give one to a crystal that really has none."], "caution": "The crystal's structure or ground state is in some doubt; see the notes after the results.", "structure": {"origin_choice": 2, "cell": {"a": 4.06, "c": 8.882}, "sites": [["La", "2c", 0.25, 0.25, 0.3616], ["Fe", "2a", 0.75, 0.25, 0], ["As", "2c", 0.25, 0.25, 0.8454], ["O", "2b", 0.75, 0.25, 0.5]], "relaxed_in": "r²SCAN", "starting_structure": "a measured one from the Crystallography Open Database"}, "ground_state": {"method": "r²SCAN", "program": "dft", "energy_above_hull_meV_per_atom": 0, "magnetic_order": "antiferromagnetic"}, "notes_on_the_results": {"notes": ["The electrons, or their response, did not reach self-consistency.", "The remaining notes are on the crystal's structure and ground state.", "In its magnetic order, a distortion strains the crystal by up to 1.1%, which is averaged out in the structure that is given."]}, "run_times": {"this_calculation": ["HSE06 single point (16 atoms, 32 k-points, spin-polarised): 40 s on 16 vCPUs (AMD EPYC).", "HSE06 DFPT permittivity and Born charges with their ground state, stopped by an error, 2 runs (16 atoms, 32 k-points, spin-polarised): 3.0 h each on 32 vCPUs (AMD EPYC).", "Together these used 191 vCPU-hours."]}}